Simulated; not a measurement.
{"formula": "Bi4CuTe7", "space_group": "P-3m1", "property": "orbital make-up of the electronic states", "method": {"name": "r²SCAN+rVV10, with Löwdin's projections of the states", "program": "our DFT code", "known_error": "In our tests on 61 crystals, our DFT code and VASP agreed within 0.05 eV on a centre and 1 point on a share nine times in ten, but another choice of orbitals often changes a share by 10 to 60% of itself, and typically moves a centre by 0.1 eV, or by 0.3 for an early metal's d and 0.7 for a metal's p."}, "notes": ["Our DFT code projects the states on free atoms' orbitals, made orthogonal by Löwdin's method, and our own script averages over energy, so counts and shares are approximate.", "A shell's centre is the mean energy of the middle 80% of its filled states, over all its element's atoms, and its marks are the means around their 10% and 90% points. Its count includes its share of the bonds, so a formally empty shell has one too.", "Energies are from the Fermi level, and states are counted down to −12 eV, or −17 for Bi 6s, Bi 6p, Te 5s and Te 5p. A shell may have gaps between its marks, so its centre is a mean and needn't be a level. Weight in a distant band can pull a mark far out, and the centre too.", "Densities of states are of both spins, and are converged to about 5%, except beside narrow peaks and in dips. Those at the Fermi level are averaged over about 0.1 eV, so beside a steep edge they take in its tail.", "The rest of the states lies in shells that aren't named, such as most elements' outer s, or in no orbital, as between the atoms. Most metals' empty p shells aren't projected on, so their neighbours' counts and shares take in part of that weight.", "These states are calculated without spin–orbit coupling, which would split Bi 6p and Te 5p."], "structure": {"cell": {"a": 4.301, "c": 24.067}, "sites": [["Bi", "2d", "1/3", "2/3", 0.1424], ["Bi", "2d", "1/3", "2/3", 0.4134], ["Cu", "1a", 0, 0, 0], ["Te", "1b", 0, 0, 0.5], ["Te", "2c", 0, 0, 0.2162], ["Te", "2d", "1/3", "2/3", 0.6597], ["Te", "2d", "1/3", "2/3", 0.9424]], "relaxed_in": "r²SCAN+rVV10", "starting_structure": "a calculated one from the Alexandria database"}, "values": {"filled_shells": {"Bi 6s": {"electrons_per_atom": 1.9, "centre_eV": -10.92, "lower_mark_eV": -13.0, "upper_mark_eV": -5.0}, "Bi 6p": {"electrons_per_atom": 2.6, "centre_eV": null, "lower_mark_eV": null, "upper_mark_eV": -1.6}, "Cu 3d": {"electrons_per_atom": 9.8, "centre_eV": -2.22, "lower_mark_eV": -3.2, "upper_mark_eV": -1.3}, "Te 5s": {"electrons_per_atom": 1.9, "centre_eV": -10.87, "lower_mark_eV": -12.6, "upper_mark_eV": -7.3}, "Te 5p": {"electrons_per_atom": 4.3, "centre_eV": -2.45, "lower_mark_eV": -5.1, "upper_mark_eV": -0.6}}, "states_at_the_fermi_level_per_eV_per_atom": 0.57, "mean_states_per_eV_per_atom_in_ranges_from_the_fermi_level": {"−1.5 to 0 eV": 0.66, "−0.3 to 0 eV": 0.6, "0 to 0.3 eV": 0.28, "0 to 1.5 eV": 0.2}, "shares_at_the_fermi_level_percent": {"Te 5p": 73, "Cu 3d": 13, "Bi 6s": 6, "Bi 6p": 5, "Te 5s": 1, "the rest": 2}, "states_at_the_fermi_level_per_eV_per_atom_of_its_element": {"Bi 6s": 0.1, "Bi 6p": 0.09, "Cu 3d": 0.88, "Te 5s": 0.011, "Te 5p": 0.72}}, "ground_state": {"method": "r²SCAN+rVV10", "program": "our DFT code", "energy_above_hull_meV_per_atom": 57, "magnetic_order": "none"}, "notes_on_the_results": {"notes": ["Part of Bi 6p lies far down, among the s bands, which pull its lower mark down to −9.3 eV, and can pull its centre too, which comes out at −3.69 eV, so neither is given as a value.", "Within 1.5 eV of the Fermi level the density of states, per eV and atom and averaged over about 0.1 eV, is highest (0.88) at −1.10 eV. Unaveraged, it is under 0.002, as in a gap or a very light band, from about +0.18 to +0.98 eV.", "The remaining notes are on the crystal's structure and ground state.", "The ground state's Fermi level lies about 0.2 eV below a gap of about 0.7 eV, with 1 hole between them for every 12 atoms."]}, "run_times": {"this_property": ["Our DFT code, r²SCAN+rVV10 single point with density of states (12 atoms, 300 k-points, 972-point k-mesh for the density of states): 57 s on 16 vCPUs (Intel Xeon)."]}}